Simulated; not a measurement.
{"formula": "PbTe", "space_group": "Fm-3m", "property": "point defect", "of": {"defect": "N on Te's site"}, "method": {"name": "HSE06 supercell at one k-point, with the atoms held where r²SCAN+rVV10 left them after a search in PBEsol, and corrected for its size", "program": "VASP 6.6.1, with our DFT code for the band gap and the permittivities, and pydefect 0.10.1 for the correction", "known_error": "Only two deep acceptors' levels were checked, which were 0.06 and 0.13 eV deeper than measured."}, "notes": ["Only the nearest neighbours are listed, so longer bonds may be left out.", "A shallow level's depth isn't the hybrid's own, since the model takes its mass and permittivity from the study in r²SCAN.", "The remaining notes are on the crystal's structure and ground state.", "The ground state's two gaps alone don't show whether spin–orbit coupling has inverted the bands.", "Without spin–orbit coupling, the gap in r²SCAN+rVV10 of a compound of Pb, Bi or Po can be far wider than the real one, as it is in PbTe and Bi₂Te₃.", "With spin–orbit coupling a gap in r²SCAN+rVV10 is usually too narrow, unless the bands are inverted, so it needn't be nearer the real one than the gap without."], "caution": "The crystal's structure or ground state is in some doubt; see the notes after the results.", "values": {"host_band_gap_eV": 1.15, "stable_charges": [0, -1], "transition_levels": [{"charges": "0/-1", "above_valence_band_eV": 0.0, "below_conduction_band_eV": 1.15, "kind": "shallow acceptor"}]}, "structure": {"cell": {"a": 6.491}, "sites": [["Pb", "4a", 0, 0, 0], ["Te", "4b", 0.5, 0.5, 0.5]], "relaxed_in": "r²SCAN+rVV10", "starting_structure": "a calculated one from the Materials Project"}, "ground_state": {"method": "r²SCAN+rVV10", "program": "our DFT code", "energy_above_hull_meV_per_atom": 0, "magnetic_order": "none"}, "notes_on_the_results": {"notes": ["Charges from +1 to −1 were calculated, in a supercell of 54 atoms whose images lie 13.8 Å apart. There, at one mean-value k-point, away from Γ, VASP relaxed eleven defect structures with PBEsol, and then, with r²SCAN+rVV10, the best at each charge that the defect held. A relaxation stops, often at its first step in the second functional, once it is predicted to gain under 4 meV more in the first or 8 meV in the second, and that gain is counted. One that runs out of steps may have up to 50 meV left. The size correction (after Kumagai and Oba) uses a static permittivity of over 200.", "VASP then ran HSE06 on four of the defect's structures and on the perfect cell, with the atoms held. Those are the states that were stable in r²SCAN or might become so, and the hybrid hasn't tested any other charge. The valence-band top is the perfect cell's highest level, moved by r²SCAN's step from its k-point to the true top, and the gap of 1.1 eV is HSE06's by our DFT code. These values leave out spin–orbit coupling, which narrows the ground state's gap by 0.93 eV.", "As the Fermi level rises through the gap, the defect's charge goes from 0 to −1. (0/−1) is shallow: no deeper state of its hole was found, and a hydrogen-like model with a calculated band mass of 0.15 free-electron masses binds it by under 0.01 eV. No positive state was found to be stable in the gap (though the crossing (+1/−1) lies only 0.02 eV inside the valence band).", "Counting from the valence-band top, the study from r²SCAN+rVV10's energies, in the same gap, has (0/−1) shallow, under 0.01 eV from the valence-band top by a hydrogen-like model.", "At a charge of −1, it has 4 Pb at 2.29 to 3.37 Å, where Te had 6 Pb at 3.25 Å (of which 2 Pb are now 3.63 to 3.76 Å away), and lies 0.5 Å off the site, and 2 Pb atoms have moved 0.7 to 0.8 Å towards the defect's site.", "These further numbers aren't settled. Another state at a charge of 0 isn't counted, since some of the charge is in a band. If it is counted, then by HSE06's own states, at +1, 0 and −1, (0/−1) lies 0.10 eV inside the valence band. The energy of so spread a hole depends on the cell. At its one k-point, the perfect crystal's highest filled level lies 0.29 eV below the valence-band top, and the hole gains up to 0.07 eV by exchange with itself.", "The remaining notes are on the crystal's structure and ground state.", "The crystal's relaxation moved far from the starting structure.", "The crystal's relaxation began in space group Pnma with 8 atoms in the primitive cell, and ended within 0.03 Å of the higher symmetry of space group Fm-3m."]}, "run_times": {"this_property": ["Our DFT code, r²SCAN single point, 2 runs (2 atoms): 3 s (8×8×8 k-mesh) and 6 s (5×5×5 k-mesh) on 4 vCPUs (Intel Xeon).", "Our DFT code, r²SCAN single point with band energies, 3 runs (2 atoms): from 3 s (5×5×5 k-mesh, bands at 47 k-points) to 6 s (5×5×5 k-mesh, bands at 13 k-points) on 4 vCPUs, summing to 13 s.", "Our DFT code, HSE06 single point with band energies (2 atoms, 6×6×6 k-mesh, bands at 1 k-point): 8 s on 16 vCPUs (AMD EPYC).", "Our DFT code, r²SCAN DFPT Γ-point phonons, permittivity and Born charges with their ground state (2 atoms, 7×7×7 k-mesh, 11×11×11 k-mesh for the density and further k-points of its own for the field's response): 46 s on 4 vCPUs (AMD EPYC).", "Our DFT code, r²SCAN DFPT Γ-point phonons with their ground state (2 atoms, 11×11×11 k-mesh): 12 s on 4 vCPUs (AMD EPYC).", "pydefect, finite-size charge corrections, 11 runs: 2 to 3 s each on 4 vCPUs (AMD EPYC), summing to 29 s.", "Its runs, timed or not, include those on the perfect crystal, and the semilocal search for the defect's structures."]}}